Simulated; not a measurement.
{"subject": "A step of wet etching: the In–N bond of In(OH)F(H₂O)–NHIn(OH)₂(H₂O), attacked in water by H₃PO₄, with 3 further water molecules", "context": "The cluster is a free molecule that stands for one site of InN, with no lattice to hold it. A metal starts with at most four neighbours here, fewer than it has in many solids, and so may react far more easily than its film. Its levels include its uptake of water, which is taken to be fast, so they aren't like for like with a nonmetal's. It can take up only the case's own few waters, which it shares with any second metal, so it may still have too few. The etchant is met in hot phosphoric acid. Clusters and etchants are crossed systematically, so this needn't be a workable etch, and one step's rate isn't a film's etch rate.", "cluster_smiles": "[OH][In]([OH])(<-[OH2])[NH:2][In:1]([OH])(<-[OH2])[F]", "etchant_smiles": "[OH:3]P(O)(O)=O", "numbered_atoms": "1 is the centre, 2 leaves it, and 3 or an atom like it attacks. Protons on N, O, S and halogens are free to move, so the names are of the starting forms.", "total_charge": 0, "method": {"search": "A learned potential (OrbMol-v2), with a correction for the solvent that we fitted to DFT, searched at random for the complexes, intermediates and saddles, with protons passing directly or by way of the other molecules. It kept only paths on which the named etchant breaks the named bond, though a water may bind the centre too, and which leave the cluster's other bonds whole. So an attack by another of the molecules, on another bond or on a capping group may be faster. It also left out structures with a further bridge to a metal, which can be much lower. Most of that search ran on a quicker network that we taught to copy the potential, which then refined the lowest. A second search tried more of the waters on each metal, and other ways of sharing them and their protons, at the minima and saddles of the likelier paths, and a third did so again at those that then seemed to decide the barrier. DFT converged those that seemed clearly lower, and ωB97M-V chose among them. B3LYP-D4 binds each of a metal's ligands about 10 kJ/mol more weakly than ωB97M-V. That, and its liking for H₃O⁺, were then allowed for in choosing those forms, the paths and the side wells. All structures are closed shells, so no path by way of radicals, or of the solid's own electrons and holes, was searched.", "structures_and_vibrations": "B3LYP-D4 in PySCF, in a C-PCM continuum of water with SMD's radii (but at least 2 Å for metals), then converged the lowest candidates, followed each saddle downhill to both its ends by relaxations in short steps, and gave the vibrations, by differences of its forces. Its basis is def2-SVP on H to F, and def2-TZVP on heavier atoms without the main groups' f functions, with diffuse functions on N, chalcogens and halogens. Every structure, vibration and energy here is from DFT or beyond. ", "energies": "Final energies are single points by PySCF, in the def2-TZVPD basis with density fitting, in SMD's continuum of water at 25 °C, with SMD18's radii for Br and I and at least 2 Å for each metal. Elements past Kr have def2's scalar-relativistic core potentials, and there is no other relativity, no spin–orbit coupling and no counterpoise correction. The second continuum is C-PCM, with 1.2 times the van der Waals radii (1.32 Å for H, and at least 2.4 Å for metals) and no surface tensions. The values in a vacuum are on the same structures. There most ions with two or more negative charges don't bind their last electrons, which only the basis holds in. CCSD(T) is a composite estimate of its basis limit in a vacuum, with ωB97M-V's solvation energy added: Hartree–Fock in quadruple zeta, MP2's correlation extrapolated from triple and quadruple zeta (both by PySCF), and Psi4's DLPNO-CCSD(T) less its local MP2 in triple zeta, with its normal cut-offs, but for a tight one on pairs and looser ones on triples. The bases are jun-cc-pV(n+d)Z for H, B to F and Al to Cl, cc-pwCVnZ for the d block, and aug-cc-pwCVnZ less its highest diffuse shell for the heavier p block, with core potentials from Cu on. The d block's outer cores and the heavier p block's d shells are correlated, and other cores are frozen. On 14 small reactions of ours, the local approximation was 0.014 eV (0.6% of their mean size) from canonical CCSD(T) on average, and at most 0.04 eV (3%), and bound every complex a little too weakly.", "charges_and_bond_orders": "Charges, Wiberg's bond orders (both in intrinsic atomic orbitals) and frontier levels are ωB97M-V's in SMD. Atoms are numbered by their lines in that point's own structure, and angles are in degrees.", "free_energies": "A free energy adds to each method's energy the zero-point and thermal terms of a rigid rotor and harmonic oscillator, with Grimme's free-rotor entropy for soft modes, at 1 mol/L. Each state is the lowest arrangement that was found for it, with no symmetry number or entropy of conformers, so values are for one bond. Changes of conformer and of hydrogen bonds, the moves of protons away from an intermediate's centre or within the reactants' and products' complexes, and a metal's uptake of water are all taken to be fast.", "barriers_and_rates": "The barrier is the largest rise in free energy along the path, from the separate reactants, their complex, or any intermediate that is reached before that rise's top. B3LYP-D4, with estimated thermal terms, judges which minima off the path are so reached. But where such a minimum seemed deep enough to raise the barrier, and its way in lay within about 30 kJ/mol of that top, ωB97M-V at 25 °C settles it for all methods. Every method's barrier is along the path that is lowest by ωB97M-V, which needn't be its own lowest. Rates are Eyring's, with no tunnelling or recrossing. The continuum is that of pure water at 25 °C at every temperature, which is a rough stand-in for a hot or concentrated bath, and its own entropy is counted in the energy. Bringing molecules together costs a gas's entropy here, so a barrier from the separate reactants probably grows too fast with temperature, by roughly 15 kJ/mol in 100 K, and these rates give no reliable activation energy."}, "known_errors": "These calculations missed their check against measurements, in every method. On 31 measured rates of molecules in water, ωB97M-V's barriers are 13 kJ/mol (17%) off on average, which is over a hundredfold in rate. It orders 49 of 53 clearly different pairs of molecules' rates rightly, but its differences are about as far off as the measured ones are large. Against 19 etch rates of Si, Ge and their compounds, each taken as one site's barrier, it's 27 kJ/mol (30%) off, and orders only 16 of 21 clear pairs rightly, so it doesn't predict selectivities. Its 22 activation energies are 30 kJ/mol (51%) too low on average. No molecule tested an oxidation, fluoride's attack on Si, or any bond of Si or Ge but Si–O, and nothing tested HfO₂, ZrO₂, a low-k film or any III–V compound but AlN. For metals, ωB97M-V's barriers are 15 kJ/mol (29%) too low on average for eight exchanges on dissolved Al and Ga. Against nine etch rates of metals' oxides they are 44 (54%) too low, and order only 8 of 14 clear pairs rightly. In our own tests, three new searches in place of the one, with an earlier and less thorough way of following them up, moved 102 barriers by 4 kJ/mol (6%) on average, 13 of them by over 10, and by at most 26. Converging and vibrating the structures again in a triple-zeta basis on every atom moved 21 smaller cases' barriers by 1.2 kJ/mol (1.4%) on average, and by at most 4. The forces leave out the grid's response. Adding it, on a finer grid, moved 34 structures' free energies by 0.3 kJ/mol on average (0.4% of a typical barrier), and by at most 3.", "separate_reactants": {"about": "The zero of every level is the cluster alone at 1 mol/L, and the etchant together with its waters at 1 mol/L, each in the continuum. The cluster's form has NH₂(In)(In) and OH(In) in place of the named form's NH(In)(In) and OH₂(In), since none was found that is clearly lower by ωB97M-V. Its metal has taken up no more water there, so the other levels include any that it then binds.", "cluster": {"centre": "In6", "centre's_charge": 1.67, "centre's_neighbours": [{"atoms": "In6–N5", "group": "NH₂(In), which leaves", "length_ang": 2.165, "bond_order": 0.48, "charge": -1.01, "hydrogen_bonds_accepted": 0}, {"atoms": "In6–O7", "group": "OH", "length_ang": 2.083, "bond_order": 0.5, "charge": -0.91, "hydrogen_bonds_accepted": 1, "angle_from_the_leaving_atom": 106}, {"atoms": "In6–O8", "group": "OH", "length_ang": 2.049, "bond_order": 0.61, "charge": -0.99, "hydrogen_bonds_accepted": 0, "angle_from_the_leaving_atom": 118}, {"atoms": "In6–F9", "group": "F", "length_ang": 2.049, "bond_order": 0.46, "charge": -0.71, "hydrogen_bonds_accepted": 0, "angle_from_the_leaving_atom": 105}], "highest_filled_eV": -10.74, "lowest_empty_eV": -0.1, "imaginary_modes_counted_as_real_per_cm": ["30i"]}, "etchant_with_its_waters": {"molecules": "H₃PO₄ + 3 H₂O", "highest_filled_eV": -11.023, "imaginary_modes_counted_as_real_per_cm": ["14i"]}}, "mechanism": "binding first: the metal takes a new group, beside its waters or in place of one, and the bond breaks afterwards", "lowest_path_found": [{"point": "the reactants' complex", "molecules": "In₂H₁₆NO₈F²⁺ + HPO₄²⁻", "free_energy_at_25_C_kJ_per_mol": {"ωB97M-V": -80.3, "PBE0-D3(BJ)": -73.2, "r²SCAN-D4": -95.6, "LC-ωPBE-D3(BJ)": -76.9, "ωB97M-V in C-PCM": -90.5}, "energy_without_thermal_terms_by_ωB97M-V_kJ_per_mol": -167.8, "centre": "In6", "centre's_charge": 1.59, "centre's_neighbours": [{"atoms": "In6–N5", "group": "NH₂(In), which leaves", "length_ang": 2.207, "bond_order": 0.43, "charge": -1.0, "hydrogen_bonds_accepted": 0}, {"atoms": "In6–O7", "group": "OH", "length_ang": 2.124, "bond_order": 0.45, "charge": -0.92, "hydrogen_bonds_accepted": 1, "angle_from_the_leaving_atom": 100}, {"atoms": "In6–O8", "group": "OH₂", "length_ang": 2.253, "bond_order": 0.28, "charge": -0.75, "hydrogen_bonds_accepted": 0, "angle_from_the_leaving_atom": 96}, {"atoms": "In6–F9", "group": "F", "length_ang": 2.08, "bond_order": 0.43, "charge": -0.73, "hydrogen_bonds_accepted": 0, "angle_from_the_leaving_atom": 95}, {"atoms": "In6–O15", "group": "OH₂", "length_ang": 2.335, "bond_order": 0.24, "charge": -0.71, "hydrogen_bonds_accepted": 0, "angle_from_the_leaving_atom": 174}, {"atoms": "In6–O17", "group": "OH₂", "length_ang": 2.241, "bond_order": 0.3, "charge": -0.75, "hydrogen_bonds_accepted": 0, "angle_from_the_leaving_atom": 94}]}, {"point": "saddle 1", "what": "Between the two ends of its descents, In6–O14 forms.", "unstable_mode_per_cm": "83i", "that_mode_mostly_changes": ["In6–O14"], "free_energy_at_25_C_kJ_per_mol": {"ωB97M-V": -60.8, "PBE0-D3(BJ)": -47.2, "r²SCAN-D4": -74.9, "LC-ωPBE-D3(BJ)": -51.7, "ωB97M-V in C-PCM": -78.5}, "energy_without_thermal_terms_by_ωB97M-V_kJ_per_mol": -158.4, "centre": "In6", "centre's_charge": 1.6, "centre's_neighbours": [{"atoms": "In6–N5", "group": "NH₂(In), which leaves", "length_ang": 2.168, "bond_order": 0.48, "charge": -0.99, "hydrogen_bonds_accepted": 0}, {"atoms": "In6–O4", "group": "OH₂", "length_ang": 2.291, "bond_order": 0.27, "charge": -0.74, "hydrogen_bonds_accepted": 0, "angle_from_the_leaving_atom": 89}, {"atoms": "In6–O7", "group": "OH₂", "length_ang": 2.213, "bond_order": 0.34, "charge": -0.74, "hydrogen_bonds_accepted": 0, "angle_from_the_leaving_atom": 155}, {"atoms": "In6–O8", "group": "OH", "length_ang": 2.122, "bond_order": 0.46, "charge": -0.91, "hydrogen_bonds_accepted": 2, "angle_from_the_leaving_atom": 92}, {"atoms": "In6–F9", "group": "F", "length_ang": 2.054, "bond_order": 0.46, "charge": -0.71, "hydrogen_bonds_accepted": 0, "angle_from_the_leaving_atom": 108}, {"atoms": "In6–O14", "group": "O(P)", "length_ang": 2.865, "bond_order": 0.1, "charge": -1.01, "hydrogen_bonds_accepted": 2, "angle_from_the_leaving_atom": 76}]}, {"point": "intermediate 1", "what": "an intermediate with the bond whole, and a new group other than water on the metal", "molecules": "In₂H₁₅PNO₁₁F + H₂O", "free_energy_at_25_C_kJ_per_mol": {"ωB97M-V": -97.8, "PBE0-D3(BJ)": -85.3, "r²SCAN-D4": -109.8, "LC-ωPBE-D3(BJ)": -91.7, "ωB97M-V in C-PCM": -115.9}, "energy_without_thermal_terms_by_ωB97M-V_kJ_per_mol": -189.7, "centre": "In6", "centre's_charge": 1.58, "centre's_neighbours": [{"atoms": "In6–N5", "group": "NH₂(In), which leaves", "length_ang": 2.182, "bond_order": 0.46, "charge": -1.0, "hydrogen_bonds_accepted": 0}, {"atoms": "In6–O7", "group": "OH₂", "length_ang": 2.24, "bond_order": 0.31, "charge": -0.76, "hydrogen_bonds_accepted": 0, "angle_from_the_leaving_atom": 92}, {"atoms": "In6–O8", "group": "OH₂", "length_ang": 2.291, "bond_order": 0.27, "charge": -0.73, "hydrogen_bonds_accepted": 0, "angle_from_the_leaving_atom": 91}, {"atoms": "In6–F9", "group": "F", "length_ang": 2.066, "bond_order": 0.45, "charge": -0.72, "hydrogen_bonds_accepted": 0, "angle_from_the_leaving_atom": 100}, {"atoms": "In6–O14", "group": "O(P)", "length_ang": 2.187, "bond_order": 0.33, "charge": -1.0, "hydrogen_bonds_accepted": 1, "angle_from_the_leaving_atom": 89}, {"atoms": "In6–O17", "group": "OH₂", "length_ang": 2.247, "bond_order": 0.3, "charge": -0.74, "hydrogen_bonds_accepted": 0, "angle_from_the_leaving_atom": 172}]}, {"point": "saddle 2", "what": "Between the two ends of its descents, In6–N5 breaks and H33 moves from O17 to N5.", "unstable_mode_per_cm": "177i", "that_mode_mostly_changes": ["N5–H33", "N5–In6"], "free_energy_at_25_C_kJ_per_mol": {"ωB97M-V": -29.1, "PBE0-D3(BJ)": -12.4, "r²SCAN-D4": -42.5, "LC-ωPBE-D3(BJ)": -15.9, "ωB97M-V in C-PCM": -50.1}, "energy_without_thermal_terms_by_ωB97M-V_kJ_per_mol": -124.3, "centre": "In6", "centre's_charge": 1.62, "centre's_neighbours": [{"atoms": "In6–N5", "group": "NH₂(In), which leaves", "length_ang": 2.928, "bond_order": 0.11, "charge": -1.02, "hydrogen_bonds_accepted": 1}, {"atoms": "In6–O7", "group": "OH", "length_ang": 2.098, "bond_order": 0.47, "charge": -0.89, "hydrogen_bonds_accepted": 2, "angle_from_the_leaving_atom": 85}, {"atoms": "In6–O8", "group": "OH₂", "length_ang": 2.237, "bond_order": 0.31, "charge": -0.74, "hydrogen_bonds_accepted": 0, "angle_from_the_leaving_atom": 76}, {"atoms": "In6–F9", "group": "F", "length_ang": 2.04, "bond_order": 0.48, "charge": -0.71, "hydrogen_bonds_accepted": 0, "angle_from_the_leaving_atom": 160}, {"atoms": "In6–O14", "group": "O(P)", "length_ang": 2.118, "bond_order": 0.44, "charge": -1.03, "hydrogen_bonds_accepted": 0, "angle_from_the_leaving_atom": 92}, {"atoms": "In6–O17", "group": "OH₂", "length_ang": 2.246, "bond_order": 0.28, "charge": -0.74, "hydrogen_bonds_accepted": 0, "angle_from_the_leaving_atom": 61}], "other_changing_bonds": [{"atoms": "N5–H33", "length_ang": 1.749, "bond_order": 0.12}]}, {"point": "the products' complex", "molecules": "InH₉PO₈F + InH₈NO₄", "free_energy_at_25_C_kJ_per_mol": {"ωB97M-V": -116.3, "PBE0-D3(BJ)": -103.8, "r²SCAN-D4": -133.0, "LC-ωPBE-D3(BJ)": -113.2, "ωB97M-V in C-PCM": -136.0}, "energy_without_thermal_terms_by_ωB97M-V_kJ_per_mol": -199.6, "centre": "In6", "centre's_charge": 1.63, "centre's_neighbours": [{"atoms": "In6–N5", "group": "NH₃(In), which leaves", "length_ang": 4.716, "bond_order": 0, "charge": -0.81, "hydrogen_bonds_accepted": 0}, {"atoms": "In6–O7", "group": "OH₂", "length_ang": 2.19, "bond_order": 0.34, "charge": -0.77, "hydrogen_bonds_accepted": 0}, {"atoms": "In6–O8", "group": "OH₂", "length_ang": 2.244, "bond_order": 0.3, "charge": -0.75, "hydrogen_bonds_accepted": 0}, {"atoms": "In6–F9", "group": "F", "length_ang": 2.056, "bond_order": 0.45, "charge": -0.72, "hydrogen_bonds_accepted": 0}, {"atoms": "In6–O14", "group": "O(P)", "length_ang": 2.12, "bond_order": 0.41, "charge": -1.04, "hydrogen_bonds_accepted": 0}, {"atoms": "In6–O15", "group": "OH₂", "length_ang": 2.191, "bond_order": 0.34, "charge": -0.76, "hydrogen_bonds_accepted": 0}, {"atoms": "In6–O17", "group": "OH₂", "length_ang": 2.287, "bond_order": 0.26, "charge": -0.71, "hydrogen_bonds_accepted": 0}]}], "barrier": {"at_25_C_kJ_per_mol": {"ωB97M-V": 76.7, "PBE0-D3(BJ)": 74.5, "r²SCAN-D4": 73.7, "LC-ωPBE-D3(BJ)": 78.3, "ωB97M-V in C-PCM": 76.3}, "range_over_the_methods_kJ_per_mol": 4.6, "that_range_as_percent_of_ωB97M-V's_barrier": 6, "by_ωB97M-V_it_runs": "from intermediate 2, a side well that is reached more easily than that top, to saddle 2", "its_parts_by_ωB97M-V_kJ_per_mol": {"energy_in_a_vacuum": 20.2, "the_continuum": 44.3, "zero_point_energy": 6.2, "thermal_enthalpy": -4.9, "minus_T_times_entropy": 10.9}, "the_same_rise_by_the_structures'_B3LYP-D4_kJ_per_mol": 78.0}, "rates": [{"celsius": 25, "barrier_by_ωB97M-V_kJ_per_mol": 76.7, "log10_of_the_rate_per_second_with_1_mol_per_L_of_etchant": {"ωB97M-V": -0.6, "PBE0-D3(BJ)": -0.3, "r²SCAN-D4": -0.1, "LC-ωPBE-D3(BJ)": -0.9, "ωB97M-V in C-PCM": -0.6}}, {"celsius": 80, "barrier_by_ωB97M-V_kJ_per_mol": 78.3, "log10_of_the_rate_per_second_with_1_mol_per_L_of_etchant": {"ωB97M-V": 1.3, "PBE0-D3(BJ)": 1.6, "r²SCAN-D4": 1.7, "LC-ωPBE-D3(BJ)": 1.1, "ωB97M-V in C-PCM": 1.3}}, {"celsius": 160, "barrier_by_ωB97M-V_kJ_per_mol": 80.7, "log10_of_the_rate_per_second_with_1_mol_per_L_of_etchant": {"ωB97M-V": 3.2, "PBE0-D3(BJ)": 3.5, "r²SCAN-D4": 3.6, "LC-ωPBE-D3(BJ)": 3.0, "ωB97M-V in C-PCM": 3.3}}], "another_path": {"mechanism": "binding first: the metal takes a new group, beside its waters or in place of one, and the bond breaks afterwards", "points": ["the reactants' complex", "saddle 1", "intermediate 1", {"point": "saddle 3", "what": "Between the two ends of its descents, In6–O14 forms.", "unstable_mode_per_cm": "72i", "that_mode_mostly_changes": ["In6–O14"], "free_energy_at_25_C_kJ_per_mol": {"ωB97M-V": -88.1, "PBE0-D3(BJ)": -72.7, "r²SCAN-D4": -98.0, "LC-ωPBE-D3(BJ)": -79.1, "ωB97M-V in C-PCM": -108.5}, "energy_without_thermal_terms_by_ωB97M-V_kJ_per_mol": -177.3, "centre": "In6", "centre's_charge": 1.57, "centre's_neighbours": [{"atoms": "In6–N5", "group": "NH₂(In), which leaves", "length_ang": 2.204, "bond_order": 0.44, "charge": -1.0, "hydrogen_bonds_accepted": 0}, {"atoms": "In6–O7", "group": "OH₂", "length_ang": 2.279, "bond_order": 0.28, "charge": -0.73, "hydrogen_bonds_accepted": 0, "angle_from_the_leaving_atom": 175}, {"atoms": "In6–O8", "group": "OH", "length_ang": 2.099, "bond_order": 0.48, "charge": -0.93, "hydrogen_bonds_accepted": 1, "angle_from_the_leaving_atom": 94}, {"atoms": "In6–F9", "group": "F", "length_ang": 2.064, "bond_order": 0.45, "charge": -0.72, "hydrogen_bonds_accepted": 0, "angle_from_the_leaving_atom": 98}, {"atoms": "In6–O12", "group": "O(P)", "length_ang": 2.178, "bond_order": 0.38, "charge": -1.04, "hydrogen_bonds_accepted": 0, "angle_from_the_leaving_atom": 89}, {"atoms": "In6–O14", "group": "O(P)", "length_ang": 2.739, "bond_order": 0.11, "charge": -1.01, "hydrogen_bonds_accepted": 2, "angle_from_the_leaving_atom": 91}]}, {"point": "intermediate 2", "what": "an intermediate with the bond whole, and a new group other than water on the metal", "molecules": "In₂H₁₅PNO₁₁F + H₂O", "free_energy_at_25_C_kJ_per_mol": {"ωB97M-V": -105.8, "PBE0-D3(BJ)": -86.9, "r²SCAN-D4": -116.1, "LC-ωPBE-D3(BJ)": -94.1, "ωB97M-V in C-PCM": -126.4}, "energy_without_thermal_terms_by_ωB97M-V_kJ_per_mol": -188.9, "centre": "In6", "centre's_charge": 1.55, "centre's_neighbours": [{"atoms": "In6–N5", "group": "NH₂(In), which leaves", "length_ang": 2.199, "bond_order": 0.44, "charge": -1.0, "hydrogen_bonds_accepted": 0}, {"atoms": "In6–O7", "group": "OH₂", "length_ang": 2.3, "bond_order": 0.26, "charge": -0.71, "hydrogen_bonds_accepted": 0, "angle_from_the_leaving_atom": 90}, {"atoms": "In6–O8", "group": "OH", "length_ang": 2.11, "bond_order": 0.48, "charge": -0.93, "hydrogen_bonds_accepted": 1, "angle_from_the_leaving_atom": 91}, {"atoms": "In6–F9", "group": "F", "length_ang": 2.101, "bond_order": 0.39, "charge": -0.67, "hydrogen_bonds_accepted": 1, "angle_from_the_leaving_atom": 171}, {"atoms": "In6–O12", "group": "O(P)", "length_ang": 2.284, "bond_order": 0.3, "charge": -1.06, "hydrogen_bonds_accepted": 0, "angle_from_the_leaving_atom": 87}, {"atoms": "In6–O14", "group": "O(P)", "length_ang": 2.275, "bond_order": 0.28, "charge": -1.02, "hydrogen_bonds_accepted": 1, "angle_from_the_leaving_atom": 96}]}, {"point": "saddle 4", "what": "Between the two ends of its descents, In6–N5 breaks and H26 moves from O7 to N5.", "unstable_mode_per_cm": "153i", "that_mode_mostly_changes": ["N5–H26", "N5–In6"], "free_energy_at_25_C_kJ_per_mol": {"ωB97M-V": -28.0, "PBE0-D3(BJ)": -15.2, "r²SCAN-D4": -42.9, "LC-ωPBE-D3(BJ)": -14.3, "ωB97M-V in C-PCM": -46.6}, "energy_without_thermal_terms_by_ωB97M-V_kJ_per_mol": -112.2, "centre": "In6", "centre's_charge": 1.61, "centre's_neighbours": [{"atoms": "In6–N5", "group": "NH₂(In), which leaves", "length_ang": 2.982, "bond_order": 0.1, "charge": -1.0, "hydrogen_bonds_accepted": 1}, {"atoms": "In6–O7", "group": "OH₂", "length_ang": 2.213, "bond_order": 0.3, "charge": -0.74, "hydrogen_bonds_accepted": 0, "angle_from_the_leaving_atom": 60}, {"atoms": "In6–O8", "group": "OH", "length_ang": 2.064, "bond_order": 0.55, "charge": -0.91, "hydrogen_bonds_accepted": 1, "angle_from_the_leaving_atom": 86}, {"atoms": "In6–F9", "group": "F", "length_ang": 2.065, "bond_order": 0.43, "charge": -0.66, "hydrogen_bonds_accepted": 1, "angle_from_the_leaving_atom": 158}, {"atoms": "In6–O12", "group": "O(P)", "length_ang": 2.19, "bond_order": 0.37, "charge": -1.04, "hydrogen_bonds_accepted": 0, "angle_from_the_leaving_atom": 75}, {"atoms": "In6–O14", "group": "O(P)", "length_ang": 2.237, "bond_order": 0.32, "charge": -1.02, "hydrogen_bonds_accepted": 1, "angle_from_the_leaving_atom": 94}], "other_changing_bonds": [{"atoms": "N5–H26", "length_ang": 1.695, "bond_order": 0.15}]}, "the products' complex"], "barrier_at_25_C_kJ_per_mol": {"ωB97M-V": 77.8, "PBE0-D3(BJ)": 71.7, "r²SCAN-D4": 73.2, "LC-ωPBE-D3(BJ)": 79.8, "ωB97M-V in C-PCM": 79.8}}, "net_reaction": {"about": "That bond's reaction with the neutral reagent, between separate molecules in the continuum with no explicit water, each at 1 mol/L but for water, which is pure. The form of [OH][In]([OH])(<-[OH2])[NH][In]([OH])(<-[OH2])[F] that is used has NH₂(In)(In) and OH(In) in place of the named form's NH(In)(In) and OH₂(In), since none was found that is clearly lower by ωB97M-V. The form of [NH2][In]([OH])([OH])<-[OH2] that is used has NH₃(In) and OH(In) in place of the named form's NH₂(In) and OH₂(In), since none was found that is clearly lower by ωB97M-V. Against eight measured equilibria, ωB97M-V's net reactions are 28 kJ/mol (109%) too favourable for the four in which HF replaces a borate's OH, and 6 (47%) off on average for the rest.", "smiles": "O=P(O)(O)O + [OH][In]([OH])(<-[OH2])[NH][In]([OH])(<-[OH2])[F] >> O=P(O)(O)[O][In]([OH])(<-[OH2])[F] + [NH2][In]([OH])([OH])<-[OH2]", "free_energy_at_25_C_kJ_per_mol": {"ωB97M-V": -35.9, "PBE0-D3(BJ)": -31.5, "r²SCAN-D4": -34.8, "LC-ωPBE-D3(BJ)": -35.4, "CCSD(T)": -37.4, "ωB97M-V in C-PCM": -34.4}, "energy_without_thermal_terms_by_ωB97M-V_kJ_per_mol": -33.6}, "starts_in_the_search": 9701, "series": ["M(OH)F(H₂O)–NHM(OH)₂(H₂O), in which what changes is the element M", "In(OH)F(H₂O)–NHIn(OH)₂(H₂O) with each etchant"], "structures_ang": {"the separate cluster": ["O -2.127 -0.376 -2.647", "In -0.504 0.228 -1.556", "O 1.014 1.348 -2.352", "O -1.374 1.549 -0.029", "N 0.334 -1.330 -0.322", "In 0.811 -0.813 1.726", "O -0.385 0.831 2.179", "O 2.775 -0.462 2.188", "F 0.061 -2.357 2.845", "H -2.226 0.202 -3.419", "H 0.667 1.909 -3.063", "H -2.342 1.480 0.020", "H -1.002 1.314 0.916", "H 1.187 -1.676 -0.775", "H -0.315 -2.125 -0.310", "H 3.305 -1.244 1.970", "H 0.121 1.525 2.629"], "the reactants' complex": ["O -2.759 -2.493 -2.238", "In -1.590 -1.235 -1.121", "O -2.272 0.845 -0.976", "O -2.894 -1.467 0.737", "N 0.160 -1.508 0.082", "In 2.003 -0.376 -0.359", "O 1.891 -0.312 -2.479", "O 1.032 1.658 -0.374", "F 3.278 -2.007 -0.160", "O -1.956 2.022 3.464", "P -0.997 1.141 2.483", "O -1.106 1.773 1.082", "O 0.424 1.243 3.018", "O -1.592 -0.253 2.562", "O 3.955 0.883 -0.598", "O -0.551 -0.597 -2.993", "O 2.380 0.144 1.789", "H -3.390 -2.948 -1.660", "H -1.874 1.249 -0.117", "H -3.782 -1.095 0.623", "H -2.448 -0.941 1.493", "H -0.126 -1.316 1.049", "H 2.427 -1.018 -2.868", "H -1.951 1.394 -1.710", "H 0.752 1.909 -1.268", "H 0.204 1.725 0.209", "H 0.411 -2.501 0.061", "H 3.949 1.416 -1.410", "H 4.085 1.518 0.126", "H -1.683 2.952 3.524", "H -0.677 -1.234 -3.714", "H 0.483 -0.505 -2.842", "H 2.632 -0.636 2.309", "H 1.582 0.569 2.275"], "saddle 1": ["O -0.502 0.621 -1.849", "In 1.648 0.413 -1.203", "O 1.430 2.726 -0.984", "O -0.438 -0.954 2.990", "N 1.431 0.493 0.963", "In -0.546 0.954 1.724", "O -2.715 0.614 2.004", "O -0.935 2.322 0.149", "F -0.327 2.175 3.361", "O -2.058 -1.486 -1.631", "P -2.150 -1.933 -0.183", "O -3.343 -1.402 0.596", "O -2.379 -3.546 -0.164", "O -0.823 -1.647 0.555", "O 1.299 -1.809 -0.923", "O 2.352 0.392 -3.136", "O 3.952 0.414 -0.755", "H -1.074 -0.209 -1.786", "H 1.393 3.183 -1.839", "H -0.648 -1.534 2.200", "H 0.456 -1.849 -0.353", "H 1.749 -0.393 1.365", "H -3.030 -0.197 1.443", "H 0.522 2.831 -0.570", "H -1.706 2.885 0.312", "H -0.896 1.274 -1.206", "H 2.072 1.207 1.321", "H -1.730 -4.028 -0.702", "H -1.180 -1.046 3.609", "H 1.089 -2.269 -1.751", "H -3.229 1.376 1.690", "H 1.597 0.442 -3.741", "H 4.484 0.106 -1.508", "H 4.236 -0.125 0.002"], "intermediate 1": ["O 3.619 0.586 -2.381", "In 1.800 0.415 -1.413", "O 0.694 -1.071 -2.625", "O 2.613 -1.542 -0.479", "N 1.613 1.217 0.596", "In -0.441 1.286 1.331", "O -1.108 2.543 -0.400", "O 0.088 -0.113 3.066", "F -0.324 2.896 2.621", "O -1.812 -0.934 -2.132", "P -2.110 -0.939 -0.649", "O -3.330 -0.150 -0.214", "O -2.348 -2.509 -0.303", "O -0.864 -0.526 0.182", "O 0.801 -2.160 1.399", "O 0.514 1.901 -2.228", "O -2.602 1.106 1.921", "H 3.608 1.371 -2.949", "H -0.318 -1.040 -2.452", "H 2.027 -1.856 0.264", "H 0.092 -1.707 0.864", "H 2.189 0.666 1.239", "H -2.019 2.325 -0.653", "H 0.973 -1.985 -2.459", "H 0.381 -0.979 2.685", "H -0.666 -0.315 3.644", "H 2.009 2.161 0.608", "H -2.610 -2.661 0.620", "H 3.492 -1.409 -0.087", "H 0.524 -3.083 1.501", "H -0.507 2.297 -1.218", "H 0.100 1.596 -3.049", "H -3.036 0.649 1.123", "H -3.041 1.965 2.030"], "saddle 2": ["O -2.071 -2.380 2.233", "In -0.401 -1.786 0.647", "O 1.073 -1.204 2.354", "O 1.430 -1.429 -0.691", "N -1.140 0.191 0.721", "In 1.005 2.119 0.213", "O 2.274 0.576 0.854", "O -0.840 3.203 -0.438", "F 2.150 3.800 0.371", "O 0.053 -0.500 -2.841", "P 0.002 1.015 -2.770", "O -1.349 1.608 -2.412", "O 0.423 1.487 -4.260", "O 1.105 1.574 -1.831", "O -1.511 -2.079 -1.397", "O -0.016 -3.805 0.810", "O -0.024 2.147 2.209", "H -1.858 -3.191 2.722", "H 1.674 -1.928 2.593", "H 1.079 -1.077 -1.550", "H 1.918 -0.676 -0.257", "H -1.480 0.459 -0.208", "H 3.187 0.886 0.956", "H 1.646 -0.495 1.926", "H -1.545 3.229 0.230", "H -1.189 2.652 -1.219", "H -1.989 0.183 1.297", "H 0.407 2.452 -4.375", "H -1.018 -1.486 -2.038", "H -1.416 -2.981 -1.743", "H -2.241 -1.706 2.912", "H 0.658 -4.042 0.157", "H -0.551 1.343 1.898", "H 0.556 1.841 2.927"], "the products' complex": ["O 3.799 0.513 -2.671", "In 2.195 0.480 -1.365", "O 1.836 -1.701 -2.042", "O 2.446 -0.258 0.588", "N 2.370 2.595 -0.517", "In -1.341 0.505 1.507", "O -1.009 1.939 -0.114", "O -3.466 0.263 0.825", "F -1.956 1.941 2.843", "O -0.770 -1.758 -2.107", "P -1.507 -1.942 -0.794", "O -2.990 -1.617 -0.844", "O -1.325 -3.523 -0.470", "O -0.805 -1.203 0.372", "O 0.746 0.771 2.117", "O 0.251 0.945 -2.019", "O -1.656 -0.976 3.221", "H 4.241 1.374 -2.625", "H 2.183 -1.870 -2.932", "H 2.358 -1.223 0.596", "H 1.457 0.306 1.496", "H 3.274 2.767 -0.071", "H -1.832 2.321 -0.456", "H 0.835 -1.824 -2.099", "H -4.065 -0.021 1.535", "H -3.416 -0.506 0.154", "H 2.245 3.313 -1.237", "H -1.764 -3.798 0.352", "H 0.928 0.485 3.025", "H 1.646 2.748 0.191", "H -0.490 1.522 -0.946", "H -0.213 0.103 -2.203", "H -2.426 -0.787 3.785", "H -1.780 -1.886 2.903"], "saddle 3": ["O 1.335 -1.932 3.341", "In 0.053 -0.997 2.022", "O -0.376 -2.877 0.784", "O 1.854 -0.719 0.684", "N -1.536 -0.120 0.854", "In -1.321 0.079 -1.331", "O -0.944 0.390 -3.557", "O -0.455 -1.820 -1.556", "F -3.329 0.055 -1.807", "O 0.726 2.820 0.758", "P 0.519 2.381 -0.668", "O -0.964 2.212 -1.081", "O 1.135 3.574 -1.564", "O 1.219 1.064 -1.045", "O 0.564 1.109 2.742", "O -1.631 -1.397 3.641", "O 1.701 0.505 -3.615", "H 0.845 -2.363 4.056", "H 0.333 -3.536 0.849", "H 1.653 -0.011 -0.012", "H 2.062 -1.529 0.191", "H -2.370 -0.693 1.014", "H 0.043 0.465 -3.717", "H -0.408 -2.574 -0.196", "H -0.833 -2.292 -2.312", "H -1.329 1.222 -3.877", "H -2.349 -0.742 3.658", "H 2.102 1.266 -4.061", "H 1.412 1.139 3.212", "H 0.643 1.770 1.980", "H 1.045 3.426 -2.521", "H -1.292 -1.430 4.551", "H -1.761 0.802 1.237", "H 1.655 0.754 -2.653"], "intermediate 2": ["O 2.305 -2.725 2.347", "In 0.843 -1.594 1.432", "O 0.513 -2.990 -0.352", "O 2.345 -0.648 0.024", "N -1.012 -0.638 0.878", "In -1.088 0.353 -1.083", "O -3.387 0.287 -1.016", "O -0.681 -1.478 -2.049", "F -1.471 1.411 -2.857", "O 1.265 2.493 1.305", "P 0.549 2.479 -0.021", "O -0.986 2.335 0.049", "O 0.912 3.846 -0.760", "O 0.978 1.296 -0.950", "O 1.253 0.263 2.718", "O -0.418 3.817 -3.060", "O -0.468 -2.759 3.014", "H 3.159 -2.518 1.940", "H -0.068 -3.742 -0.157", "H 1.894 0.152 -0.405", "H 2.589 -1.243 -0.702", "H -1.740 -1.359 0.903", "H -3.804 0.996 -1.535", "H 0.046 -2.445 -1.091", "H -0.266 -1.359 -2.916", "H -3.770 0.355 -0.125", "H -0.816 2.907 -3.035", "H -0.041 -3.569 3.338", "H 2.115 0.210 3.159", "H 1.267 1.119 2.182", "H 0.452 3.909 -1.653", "H 0.154 3.826 -3.842", "H -1.269 0.041 1.599", "H -1.353 -3.030 2.719"], "saddle 4": ["O 2.841 -2.692 1.270", "In 1.093 -1.629 1.013", "O 0.870 -2.764 -1.005", "O 2.270 -0.118 -0.219", "N -0.994 -1.294 0.790", "In -1.109 0.560 -1.543", "O -2.795 -0.810 -1.119", "O -0.110 -0.923 -2.573", "F -1.946 1.810 -2.958", "O 0.484 2.348 1.677", "P -0.174 2.476 0.333", "O -1.573 1.807 0.197", "O -0.316 4.029 0.027", "O 0.613 1.806 -0.845", "O 1.421 0.049 2.532", "O 0.499 -2.836 3.082", "O -1.575 4.360 -2.272", "H 3.035 -2.783 2.214", "H 0.509 -2.083 -1.666", "H 1.701 0.665 -0.483", "H 2.584 -0.512 -1.049", "H -1.393 -2.210 1.025", "H -3.589 -0.362 -0.781", "H 1.712 -3.077 -1.369", "H 0.626 -0.533 -3.070", "H -2.276 -1.149 -0.309", "H 0.824 -3.751 3.088", "H -1.014 4.772 -2.947", "H 1.048 0.930 2.213", "H 0.978 -0.141 3.374", "H -0.781 4.210 -0.850", "H -0.454 -2.905 3.255", "H -1.285 -0.681 1.557", "H -1.723 3.433 -2.587"]}, "run_times": ["search by a learned potential (OrbMol-v2) plus a model of solvation (34 atoms): 914 s on 32 vCPUs (AMD EPYC).", "convergence of saddles, with the descents to their ends, by B3LYP-D4 in C-PCM water, in PySCF, 8 runs (34 atoms): 1,187 to 2,017 s each on 16 vCPUs (AMD EPYC, Intel Xeon).", "relaxation of the lowest candidates by B3LYP-D4 in C-PCM water, in PySCF, 7 runs (34 atoms): 412 to 1,362 s each on 16 vCPUs (AMD EPYC, Intel Xeon).", "search by a learned potential (OrbMol-v2) plus a model of solvation, 11 runs (11 to 34 atoms): 42 to 1,903 s each on 16 vCPUs (AMD EPYC, Intel Xeon).", "vibrations by B3LYP-D4 in C-PCM water, in PySCF, 26 runs (34 atoms): 777 to 1,266 s each on 32 vCPUs (AMD EPYC, Intel Xeon).", "def2-TZVPD single points in PySCF, in four functionals in SMD water, and in ωB97M-V also in C-PCM and a vacuum, 15 runs (34 atoms): 718 to 1,273 s each on 16 vCPUs (AMD EPYC, Intel Xeon).", "relaxation of the lowest candidates by B3LYP-D4 in C-PCM water, in PySCF, 2 runs (14 to 17 atoms): 198 to 481 s each on 8 vCPUs (AMD EPYC).", "vibrations by B3LYP-D4 in C-PCM water, in PySCF, 4 runs (14 to 17 atoms): 185 to 242 s each on 16 vCPUs (AMD EPYC).", "relaxation of the lowest candidates by B3LYP-D4 in C-PCM water, in PySCF, 4 runs (8 to 17 atoms): 66 to 276 s each on 4 vCPUs (AMD EPYC, Intel Xeon).", "def2-TZVPD single points in PySCF, in four functionals in SMD water, and in ωB97M-V also in C-PCM and a vacuum, 6 runs (8 to 17 atoms): 131 to 519 s each on 4 vCPUs (AMD EPYC, Intel Xeon).", "search by a learned potential (OrbMol-v2) plus a model of solvation (8 atoms): 161 s on 4 vCPUs (AMD EPYC).", "vibrations by B3LYP-D4 in C-PCM water, in PySCF, 2 runs (8 to 11 atoms): 79 to 174 s each on 4 vCPUs (AMD EPYC)."]}